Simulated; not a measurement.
{"formula": "BaV2O5(SeO3)", "space_group": "Pnma", "property": "the gap in a hybrid whose share of exact exchange follows the crystal's screening", "method": {"name": "a dielectric-dependent hybrid, starting from the crystal as relaxed in r²SCAN", "program": "dft", "run_in": "DD-r²SCANH with spin–orbit coupling", "in_general": "DD-r²SCANH is r²SCAN with a share 1/ε∞ of exact exchange at every range. Elements beyond Ni bring spin–orbit coupling, except beside some lanthanides. Zero-point motion, narrowing wide gaps by up to 1 eV, is omitted. Allowing for both, over 39 solids (Riemelmoser et al., 2026, Nat. Commun. 17, 8323) its mean error was 0.1 eV for gaps under 4.5 eV and 0.4 above. HSE06 rivals it only below 2 eV. The DFT code gives the permittivity and the levels, and our own scripts find the band edges among them.", "caveats": ["This hybrid has no fitted number, but its authors chose r²SCAN as its base by agreement with measured band gaps, and this crystal may have been among those compared."]}, "notes": ["The DFT code calculated the crystal as relaxed in r²SCAN, with no atom moved, in the dielectric-dependent hybrid DD-r²SCANH, which here is r²SCAN with 23.6% exact exchange at every range."], "structure": {"cell": {"a": 14.051, "b": 5.366, "c": 9.02}, "sites": [["Ba", "4c", 0.0784, 0.25, 0.199], ["V", "4c", 0.2868, 0.25, 0.4404], ["V", "4c", 0.3391, 0.25, 0.0313], ["Se", "4c", 0.1021, 0.25, 0.7798], ["O", "4c", 0.2754, 0.25, 0.1878], ["O", "4c", 0.3043, 0.25, 0.614], ["O", "4c", 0.451, 0.25, 0.079], ["O", "4c", 0.4851, 0.25, 0.7373], ["O", "8d", 0.112, 0.0041, 0.9061], ["O", "8d", 0.1932, 0.0133, 0.4226]], "relaxed_in": "r²SCAN", "starting_structure": "a measured one from the Crystallography Open Database"}, "values": {"band_gap_by_DD-r²SCANH_in_eV": 4.08, "excess_of_the_least_direct_gap_over_the_band_gap_by_DD-r²SCANH_in_eV": 0.07, "electronic_permittivity_by_r²SCAN": 4.23}, "notes_on_the_results": {"notes": ["That share is the inverse of the electronic permittivity, which by perturbation theory in r²SCAN is 4.23, the mean of the principal values 3.68, 4.00 and 5.01.", "Band gap in DD-r²SCANH, with spin–orbit coupling: 4.08 eV, indirect, from the zone-boundary point k = (0, 0.5, 0.5) to Γ. The least direct gap is 4.15 eV, at Γ. Without the coupling the band gap is the same. The change that the coupling makes was found on a coarser k-mesh. Here k is in the reciprocal axes of the conventional cell."]}, "run_times": {"this_calculation": ["r²SCAN DFPT permittivity and Born charges with their ground state (48 atoms, 30 k-points, further k-points of its own for the field's response): 81 s on 16 vCPUs (Intel Xeon).", "r²SCAN-based global hybrid single point with band energies (48 atoms, 20 k-points, bands at 6 k-points): 7.2 min on 32 vCPUs (AMD EPYC).", "r²SCAN-based global hybrid single point with band energies (48 atoms, 6 k-points, bands at 6 k-points): 6.2 min on 16 vCPUs (AMD EPYC).", "r²SCAN+SOC single point with band energies (48 atoms, 12 k-points, with a search for the band edges over many further k-points): 48 s on 16 vCPUs (Intel Xeon).", "r²SCAN-based global hybrid+SOC single point with band energies (48 atoms, 6 k-points, bands at 1 k-point): 17 min on 32 vCPUs (AMD EPYC).", "Together these used 15 vCPU-hours."]}}